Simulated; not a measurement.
{"formula": "NdBi2O4Cl", "space_group": "P4/mmm", "property": "band gap under pressure", "method": {"name": "r²SCAN, from cells of slightly less and more volume with the shape and atoms relaxed, at 0 K", "program": "our DFT code", "known_error": "In our tests of r²SCAN on nine mostly stiff crystals without moments, the gap's dE/d ln V was on average 1.0 eV from the measured one and its dE/dP 7 meV per GPa, though a soft crystal's error per GPa can be many times that; none of those tests used our PAW files with 4f in the core."}, "notes": ["With 4f held in the core, the band edges are those of the other electrons, and the real crystal may have a 4f level between them.", "The slopes leave out spin–orbit coupling, which can change them.", "The remaining notes are on the crystal's structure and ground state.", "Nd is calculated as trivalent, with its 4f electrons held in the core, so their moment and levels are left out. Its PAW file is pslibrary's, regenerated with an added f projector that was set by agreement with VASP.", "The gap in r²SCAN is typically 20 to 30% too narrow, by our tests.", "With spin–orbit coupling a gap in r²SCAN is usually too narrow, so it needn't be nearer the real one than the gap without.", "The ground state's values with spin–orbit coupling are our DFT code's without it, plus the changes that VASP finds in r²SCAN, since our DFT code can't add it with our PAW files that hold 4f electrons in the core."], "caution": "The crystal's structure or ground state is in some doubt; see the notes after the results.", "structure": {"cell": {"a": 3.925, "c": 9.087}, "sites": [["Nd", "1a", 0, 0, 0], ["Bi", "2h", 0.5, 0.5, 0.281], ["O", "4i", 0, 0.5, 0.1621], ["Cl", "1b", 0, 0, 0.5]], "relaxed_in": "r²SCAN", "starting_structure": "a measured one from the Crystallography Open Database"}, "values": {"gap_slope_with_pressure_meV_per_GPa": -22.5, "gap_slope_with_log_volume_eV": 1.49, "least_direct_gap_slope_with_log_volume_eV": 2.55, "hydrostatic_bulk_modulus_GPa": 66.4}, "ground_state": {"method": "r²SCAN", "program": "our DFT code", "energy_above_hull_meV_per_atom": 0, "band_gap_eV": 1.73, "band_gap_with_spin_orbit_eV": 1.59, "magnetic_order_without_4f_moments": "none"}, "notes_on_the_results": {"notes": ["With 2% less and more volume (steps of 0.02 in ln V), and the shape and atoms relaxed, the pressure changes by +1.41 and −1.25 GPa, which is a bulk modulus of 66.4 GPa. Each 1% of volume changes a by 0.18% and c by 0.63%.", "The r²SCAN gap changes by −28 meV when squeezed and by +32 meV when stretched, so dE/d ln V is 1.49 eV and dE/dP is −22.5 meV per GPa.", "The least direct gap changes by −52 meV when squeezed and by +50 meV when stretched, so its dE/d ln V is 2.55 eV and its dE/dP is −38.4 meV per GPa.", "The remaining notes are on the crystal's structure and ground state.", "The ground state's band edges weren't searched for again with spin–orbit coupling, so its gap with that may be too wide."]}, "run_times": {"this_property": ["Our DFT code, r²SCAN relaxation in a fixed cell, 5 runs (8 atoms, 256 k-points): from 11 s (1 step) to 36 s (4 steps) on 4 vCPUs (AMD EPYC), summing to 1.8 min.", "Our DFT code, r²SCAN single point with band energies, 3 runs (8 atoms, 64 k-points, bands at 24 k-points): 8 to 9 s each on 4 vCPUs (AMD EPYC), summing to 25 s.", "Together these used 8.9 vCPU-minutes."]}}